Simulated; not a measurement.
{"formula": "AgSiP", "space_group": "R3m", "property": "refractive index and optical absorption", "method": {"name": "r²SCAN by independent particles, moved to HSE06's gap, without excitons, local fields, phonons or spin–orbit coupling", "program": "dft", "known_error": "In our tests on 54 crystals with direct gaps over 1.2 eV, it missed the refractive index measured below the gap by 3% on average, while Abbe numbers were about a quarter too high, and absorption near the edge was often only half the measured."}, "notes": ["The onsets share the error of HSE06's gap. In our tests on 80 compounds of Cu or Ag, HSE06 missed the measured gap by 0.35 eV on average, and was usually too narrow.", "Coordinates of k are in the reciprocal axes of the conventional cell."], "values": {"refractive_index_at_long_wavelengths": 3.33, "electronic_permittivity": 11.1, "refractive_index_at_589_nm": 4.0, "refractive_index_at_589_nm_by_polarisation": {"across c": 4.13, "along c": 3.79}, "birefringence_at_long_wavelengths": 0.111, "birefringence_at_589_nm": 0.342, "abbe_number": null, "onset_of_direct_absorption_at_1_per_μm_eV": 1.72, "onset_above_band_gap_eV": 0.35, "onset_of_direct_absorption_at_10_per_μm_eV": 1.86, "direct_absorption_at_589_nm_per_μm": 17, "efficiency_of_an_ideal_solar_cell_0.5_μm_thick_by_direct_absorption_percent": 21.4}, "structure": {"cell": {"a": 3.481, "c": 17.728}, "sites": [["Ag", "3a", 0, 0, 0], ["Si", "3a", 0, 0, 0.1365], ["P", "3a", 0, 0, 0.8626]], "relaxed_in": "r²SCAN", "starting_structure": "a guess, made by putting other elements into another crystal's structure, and relaxing or resizing it with learned potentials"}, "ground_state": {"method": "r²SCAN", "program": "dft", "energy_above_hull_meV_per_atom": 57, "magnetic_order": "none"}, "notes_on_the_results": {"notes": ["Every transition is moved up by 0.39 eV, which makes the least direct gap 1.72 eV, as in HSE06. The band gap in HSE06 is 1.37 eV, and without phonons nothing is absorbed between the two.", "The transition across r²SCAN's least direct gap, at a point near k = (0, 0.43, 0.29), is allowed: its Kane energy 2|p|²/m is 3.85 eV, as a mean over polarisations (5.2 across c and 1.1 along c).", "The polarisations' onsets lie close together: their spread, from where one reaches 1 per μm to where all do, is 0.02 eV.", "Up to 9 eV, the mean ε₂, smoothed, has peaks of 15 at 3.2 eV and 16 at 5.3 eV.", "Light of 589 nm lies above the direct gap, so the index there is the real part of a complex one, which we haven't tested and which can change fast with the wavelength. The mean index doesn't rise from 656 nm to 486, where it is 4.15 and 3.85, so it has no Abbe number.", "Sunlight (AM1.5G) offers 34.1 mA/cm² above the band gap of 1.37 eV, of which a film 500 nm thick on a mirror, with no reflection at its front, absorbs 22.0 by direct transitions. With only the radiative loss of a perfect absorber with that gap, a film's efficiency would be 21.4%. With so indirect a gap a real film also absorbs with a phonon's help, as silicon does, and could be far more efficient.", "The remaining notes are on the crystal's structure and ground state.", "At its size, the gap in r²SCAN is typically 20 to 40% too narrow, by our tests, and can be under half the real one."]}, "run_times": {"this_property": ["HSE06 single point with band energies (3 atoms, 256 k-points, bands at 5 k-points): 14 s on 16 vCPUs (AMD EPYC).", "r²SCAN single point with independent-particle optics, 2 runs (3 atoms, 256 k-points): 5 s (1 k-point for the optics, 6 empty bands) and 25 s (13 empty bands) on 4 vCPUs (AMD EPYC).", "Together these used 5.7 vCPU-minutes."]}}